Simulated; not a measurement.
{"what": "the Si 2p and O 1s XPS lines at a defect", "defect": "a vacancy of O", "place": "2.1 Å into the amorphous SiO₂ from interface 2, orthorhombic Hf₀.₅Zr₀.₅O₂(100) over amorphous SiO₂", "stack": "orthorhombic Hf₀.₅Zr₀.₅O₂(100) on amorphous SiO₂", "series": ["XPS lines: the O vacancy in a stack of orthorhombic Hf₀.₅Zr₀.₅O₂(100) on amorphous SiO₂, by its depth at interface 2, orthorhombic Hf₀.₅Zr₀.₅O₂(100) over amorphous SiO₂"], "model": "The clean cell has 261 atoms and is 11.3 × 11.3 Å in the plane. It repeats 13 Å of orthorhombic Hf₀.₅Zr₀.₅O₂ and 13 Å of amorphous SiO₂, with no vacuum. The periodic stack has 13 Å of orthorhombic Hf₀.₅Zr₀.₅O₂(100), at its own lattice, and 13 Å of amorphous SiO₂, with two abrupt interfaces and no hydrogen. The crystal's longest axis is normal to the interfaces, so it is polarised along them, and not across them. The glass was melted and quenched between the crystal's faces, with springs to keep the crystal whole, on the learned potential NEP89, and then annealed on the learned potential PET-MAD, while a restraint kept the layers from polarising along the normal. This one was chosen from 8 that r²SCAN relaxed, by their energies, gaps, built-in fields and odd coordinations. It was made with Hf, of which Zr then replaced half, in an ordered pattern. r²SCAN aged it by keeping whichever of 252 local disturbances lowered it, and relaxed its atoms and its period. It is one model of many possible local structures.", "method": "XPS binding energies by ΔSCF in VASP 6.6.1, with plane waves to 420 eV and PAW potentials, in the screened hybrid HSE06, the meta-GGA r²SCAN and the GGA PBEsol, each self-consistent. A binding energy is the total energy with one core electron taken from one atom, less the ground state's, with the atoms held. The valence electrons relax about the hole. The hole is spherical and has no spin, and the other core electrons are frozen, so there are no multiplets, spin–orbit splittings, satellites or widths. The structures were relaxed beforehand in our DFT code's HSE06. The runs have the one k-point (¼, ¼, ¼). The electron leaves the cell, and the hole's periodic images are removed by this study's own solution of Komsa and Pasquarello's model, with the layers' calculated optical permittivities. That leaves a lone hole at its nearest interface, with the thick layer on each side going on for ever, and with any layer of under 8.5 Å between them as it is. No layer has free carriers. The defect has the lowest form that a search found near its site, from starts that were built by rule or proposed by learned potentials. It's named as it was built, and its bonds show what it became. Only a few of the added and near atoms have a hole. Most near ones were picked for a bond to an added atom or for the largest change of their potential in our DFT code, so they aren't typical. Each charge has the spin that a search for lower electronic states found in our DFT code, and keeps it with the hole. Of the charges that stayed at the defect, those given are up to three that HSE06 has lowest as the Fermi level crosses the gap of orthorhombic Hf₀.₅Zr₀.₅O₂, with the one at its top, and the neutral one of a bare O vacancy. None under −4 was tried, and those over +4 only for some impurities and added protons. The defect's own images are removed by that model too, with static permittivities, and its cell is lined up with the clean stack at the far atoms. The PAW files are Hf_sv_GW, O, Si_GW and Zr_sv. VASP's warning from BRMIX comes once, as a charged cell's run starts from neutral atoms' densities, and is harmless there. Where mixing didn't settle, a run went on by direct minimisation, and any error from FEXCP is that first try's.", "known_errors": "Against measurements, this study's HSE06 values (r²SCAN's at metals) were off on average by 0.32 eV (28.4%) in 55 shifts of atoms at interfaces or defects (with the right sign in 50 of the 51 of 0.3 eV or more), 0.33 eV (12.1%) in 16 shifts between layers (with the right sign in 16 of the 16 of 0.3 eV or more) and 0.42 eV (42% of a typical shift of 1 eV) in 38 lines counted from another element's or from a metal's Fermi level. Our marks are 25% with nine right signs in ten for each of the first two groups, and 0.5 eV for the third. By those, the first misses. Without GeO₂'s values, whose miss led us to change Ge's PAW file, the first group was 0.29 eV (26.6%) off, and the first misses. 49 more measured values have no calculated one. A measured peak's assignment to a bonding is itself often inferred, and some were measured on another shell, as Ga's and Ge's 3d. Of the shifts in the first two groups, Si's 36 were 0.20 eV (10.8%) off; O's 12 were 0.50 eV (32.1%) off. As a test of the frozen core, HSE06's shifts between gas molecules were set against all-electron ΔSCF in PySCF: Si 2p was, on average over 5 shifts, 0.26 eV (12%) too large; O 1s was, on average over 15 shifts, 0.02 eV (1%) off. In r²SCAN, a cell of twice the area moved six shifts in three clean stacks by up to 0.04 eV (4% of a shift of 1 eV), and a 4 × 4 mesh of k-points by up to 0.01. A shift between two layers includes this model's interface dipole. Its error can only be judged from the band offsets, which have the functional's own error too. Over this study's defects the size checks average 0.02, 0.03 and 0.07 eV at charges 0, ±1 and ±2 (about 9, 3 and 6% of the initial-state changes), though far-reaching forms have none. At ±3 and ±4, where few have one, the correction for the defect's images averages 0.4 eV (25%). No higher charge has one, so those are the least sure. ", "notes": ["With the defect in charge +2, 8 bonds beyond the defect's own atoms have formed or broken, so the changes include a rearrangement of the stack.", "A hole and its periodic images can pull an empty level under the filled ones, and the lowest state then has electrons in that level, which sudden photoemission need not put there. Where that happened or was likely, or the run didn't settle, the value is instead that of the state which direct minimisation reaches from the ground state's orbitals, with no empty bands, of which VASP warns. That is so in r²SCAN for Si184 in charge +2.", "No value is given where the hole pulls an empty level under the filled ones, and draws electrons into it, which sudden photoemission need not do. That is so in PBEsol for Si184 in charge +2."], "conventions": "A shift is positive where the binding energy is higher, and counts from a layer's mean line in the clean stack: Si 2p from that of the amorphous SiO₂ and O 1s from that of the orthorhombic Hf₀.₅Zr₀.₅O₂. A mean line is that of the layer's regular inner atoms, with their mean initial state and the mean screening of up to three of them. A shift's initial-state part is that of the core's Kohn–Sham level in the ground state, and its final-state part is the rest, which comes from how the hole is screened. Each binding energy is calculated as a difference from the same line in a gas, and put on an absolute scale by the measured Si 2p at 107.3 eV in SiH₄ (as given in Ozaki, arXiv:1607.05544, 2016) and O 1s at 539.9 eV in H₂O (as given in Huang, J. Chem. Theory Comput., 20, 7990, 2024). A shift uses no measured value. The valence edge of orthorhombic Hf₀.₅Zr₀.₅O₂ is its bulk's, at the layer's middle in the clean stack, in each functional's own bands, and a crystal's includes spin–orbit coupling. Its distance from this cell's last filled level is our DFT code's, with r²SCAN's for PBEsol. A measurement from the Fermi level is higher by that level's height over the edge. An IAO charge is an atom's charge in our DFT code's intrinsic atomic orbitals, in HSE06, without the hole. Atoms keep their numbers in the clean stack. A depth counts from the plane that divides two layers, which an interface's own atoms can lie on either side of. Interface 1 is orthorhombic Hf₀.₅Zr₀.₅O₂(100) under amorphous SiO₂. Interface 2 is orthorhombic Hf₀.₅Zr₀.₅O₂(100) over amorphous SiO₂. Added atoms follow the last. A change is an atom's binding energy with the defect, less its own in the clean stack. Places in Å count from the defect's centre, with z across the layers. In the model of the images the defect is three Gaussian charges of either sign, at that centre and 4 Å above and below it, which add up to its own and are fitted to the far atoms' levels. A size check is what a cell of twice the area, relaxed again, would add to a line's initial-state part, going by the potential at that atom in our DFT code's HSE06. The values don't include it.", "mean_lines_of_the_clean_stack": [{"line": "O 1s", "layer": "orthorhombic Hf₀.₅Zr₀.₅O₂", "inner_atoms": 46, "of_which_a_hole_counts_in_the_mean": 3, "shift_eV": "the zero", "O 1s binding energy from the valence edge of orthorhombic Hf₀.₅Zr₀.₅O₂, eV": {"HSE06": 527.29, "r²SCAN": 527.99, "PBEsol": 528.4}, "standard_deviation_of_their_initial_state_shifts_in_PBEsol_eV": 0.2, "slope_of_the_layer's_initial_state_shifts_along_z_in_PBEsol_eV_per_nm": 0.14, "part of the line that is screening by the other layers, in the continuum model, eV": 0.05}, {"line": "Si 2p", "layer": "amorphous SiO₂", "inner_atoms": 22, "of_which_a_hole_counts_in_the_mean": 3, "shift_eV": "the zero", "Si 2p binding energy from the valence edge of orthorhombic Hf₀.₅Zr₀.₅O₂, eV": {"HSE06": 100.08, "r²SCAN": 100.8, "PBEsol": 100.9}, "standard_deviation_of_their_initial_state_shifts_in_PBEsol_eV": 0.19, "slope_of_the_layer's_initial_state_shifts_along_z_in_PBEsol_eV_per_nm": -0.28, "part of the line that is screening by the other layers, in the continuum model, eV": -0.11}, {"line": "O 1s", "layer": "amorphous SiO₂", "inner_atoms": 40, "of_which_a_hole_counts_in_the_mean": 3, "shift_eV": {"HSE06": 1.84, "r²SCAN": 1.93, "PBEsol": 1.84}, "O 1s binding energy from the valence edge of orthorhombic Hf₀.₅Zr₀.₅O₂, eV": {"HSE06": 529.13, "r²SCAN": 529.92, "PBEsol": 530.24}, "standard_deviation_of_their_initial_state_shifts_in_PBEsol_eV": 0.16, "slope_of_the_layer's_initial_state_shifts_along_z_in_PBEsol_eV_per_nm": -0.28, "part of the line that is screening by the other layers, in the continuum model, eV": -0.11}], "the_same_atoms_in_the_clean_stack": [{"atom": "Si184", "place": "3.4 Å into the amorphous SiO₂ from interface 2", "bonds_angstrom": {"O221": 1.585, "O140": 1.604, "O133": 1.613, "O258": 1.621}, "iao_charge": 1.86, "Si 2p shift, eV": {"HSE06": 0.08, "r²SCAN": 0.06, "PBEsol": 0.07}, "parts_of_PBEsol's_shift_eV": {"initial_state": 0.11, "final_state": -0.04}}, {"atom": "Si174", "place": "0.6 Å into the amorphous SiO₂ from interface 2", "bonds_angstrom": {"O258": 1.59, "O227": 1.617, "O223": 1.618, "O261": 1.63}, "iao_charge": 1.75, "Si 2p shift, eV": {"HSE06": -0.62, "r²SCAN": -0.67, "PBEsol": -0.66}, "parts_of_PBEsol's_shift_eV": {"initial_state": -0.14, "final_state": -0.52}}, {"atom": "O111", "place": "2.4 Å into the orthorhombic Hf₀.₅Zr₀.₅O₂ from interface 2", "bonds_angstrom": {"Hf8": 2.14, "Zr1": 2.204, "Hf17": 2.209, "Zr12": 2.258}, "iao_charge": -0.82, "O 1s shift, eV": {"HSE06": 0.29, "r²SCAN": 0.27, "PBEsol": 0.27}, "parts_of_PBEsol's_shift_eV": {"initial_state": 0.19, "final_state": 0.08}}], "with_the_defect": [{"charge": "+2", "net_spin_moment_mu_B": 0, "Fermi levels at which our DFT code's HSE06 has it lowest of the charges that stayed at the defect, in eV over the valence edge of orthorhombic Hf₀.₅Zr₀.₅O₂ where that layer comes nearest, in a gap of 5.57 eV": [0.0, 1.46], "place": "2.1 Å into the amorphous SiO₂ from interface 2", "new_bonds_angstrom": {"Zr2–O223": 2.31, "Zr5–O95": 2.48, "Hf8–O208": 2.31, "O111–Si174": 1.69}, "broken_bonds_angstrom": {"Zr1–O223": 3.67, "Zr2–O99": 3.33, "Hf8–O227": 3.95, "Zr12–O111": 3.24, "Hf17–O111": 3.13}, "atoms_with_a_hole": [{"atom": "Si184", "which": "2.1 Å from the defect's centre", "place": "3.9 Å into the amorphous SiO₂ from interface 2", "bonds_angstrom": {"O221": 1.552, "O140": 1.555, "O133": 1.557}, "bond_angles_degrees": [117, 119, 124], "iao_charge": 1.91, "Si 2p shift, eV": {"HSE06": 2.7, "r²SCAN": 2.55}, "change_eV": {"HSE06": 2.63, "r²SCAN": 2.48}}, {"atom": "Si174", "which": "2.1 Å from the defect's centre", "place": "0.1 Å into the amorphous SiO₂ from interface 2", "bonds_angstrom": {"O227": 1.574, "O223": 1.604, "O261": 1.634, "O111": 1.685}, "iao_charge": 1.66, "Si 2p shift, eV": {"HSE06": -0.69, "r²SCAN": -0.77, "PBEsol": -0.79}, "parts_of_PBEsol's_shift_eV": {"initial_state": -0.15, "final_state": -0.64}, "change_eV": {"HSE06": -0.07, "r²SCAN": -0.1, "PBEsol": -0.13}, "parts_of_PBEsol's_change_eV": {"initial_state": -0.01, "final_state": -0.12}}, {"atom": "O111", "which": "3.7 Å from the defect's centre", "place": "1.2 Å into the orthorhombic Hf₀.₅Zr₀.₅O₂ from interface 2", "bonds_angstrom": {"Si174": 1.685, "Zr1": 2.171, "Hf8": 2.238}, "bond_angles_degrees": [89, 92, 147], "iao_charge": -0.89, "O 1s shift, eV": {"HSE06": 1.28, "r²SCAN": 1.26, "PBEsol": 1.15}, "parts_of_PBEsol's_shift_eV": {"initial_state": 0.64, "final_state": 0.51}, "change_eV": {"HSE06": 0.98, "r²SCAN": 0.99, "PBEsol": 0.88}, "parts_of_PBEsol's_change_eV": {"initial_state": 0.44, "final_state": 0.44}}], "near_atoms_angstrom": {"Si174": [-0.13, 0.71, 1.98], "Si184": [-1.07, 0.31, -1.82], "O227": [0.77, 1.69, 1.15], "O221": [-0.01, -0.74, -2.26], "O261": [-1.62, 0.07, 1.76], "O223": [0.63, -0.66, 2.32], "O140": [-0.74, 1.81, -1.55], "O133": [-2.51, -0.2, -1.53], "O111": [-0.5, 1.72, 3.28], "Zr2": [-1.22, -1.78, 3.12], "Si173": [0.59, -1.51, -3.61], "Si157": [-1.41, 3.26, -2.05], "O188": [-2.78, -2.49, 1.74], "O200": [3.61, -0.24, 2.03], "Zr1": [1.23, 2.94, 2.76], "Hf8": [-2.69, 1.37, 3.01], "O228": [2.11, -1.77, -3.29]}, "PBEsol's initial-state changes of the near atoms' lines, with no hole, eV": {"Si174 2p": -0.01, "Si184 2p": 2.44, "O227 1s": -0.12, "O221 1s": 2.3, "O261 1s": 0.39, "O223 1s": 0.29, "O140 1s": 2.21, "O133 1s": 2.14, "O111 1s": 0.44, "Zr2 3d": 0.7, "Si173 2p": 1.32, "Si157 2p": 1.2, "O188 1s": 0.47, "O200 1s": 0.49, "Zr1 3d": -0.26, "Hf8 4f": 0.28, "O228 1s": 1.03}}, {"charge": "0", "net_spin_moment_mu_B": 0, "Fermi levels at which our DFT code's HSE06 has it lowest of the charges that stayed at the defect, in eV over the valence edge of orthorhombic Hf₀.₅Zr₀.₅O₂ where that layer comes nearest, in a gap of 5.57 eV": [1.48, 5.57], "place": "2.1 Å into the amorphous SiO₂ from interface 2", "new_bonds_angstrom": {"Si174–Si184": 2.41}, "atoms_with_a_hole": [{"atom": "Si184", "which": "1.3 Å from the defect's centre", "place": "3.1 Å into the amorphous SiO₂ from interface 2", "bonds_angstrom": {"O221": 1.619, "O140": 1.622, "O133": 1.623, "Si174": 2.406}, "iao_charge": 1.45, "Si 2p shift, eV": {"HSE06": -0.46, "r²SCAN": -0.53, "PBEsol": -0.45}, "parts_of_PBEsol's_shift_eV": {"initial_state": 0.16, "final_state": -0.61}, "change_eV": {"HSE06": -0.54, "r²SCAN": -0.59, "PBEsol": -0.52}, "parts_of_PBEsol's_change_eV": {"initial_state": 0.05, "final_state": -0.57}, "size_check_eV": 0.02}, {"atom": "Si174", "which": "1.4 Å from the defect's centre", "place": "0.8 Å into the amorphous SiO₂ from interface 2", "bonds_angstrom": {"O227": 1.64, "O223": 1.641, "O261": 1.653, "Si184": 2.406}, "iao_charge": 1.28, "Si 2p shift, eV": {"HSE06": -1.11, "r²SCAN": -1.21, "PBEsol": -1.1}, "parts_of_PBEsol's_shift_eV": {"initial_state": -0.2, "final_state": -0.9}, "change_eV": {"HSE06": -0.49, "r²SCAN": -0.54, "PBEsol": -0.44}, "parts_of_PBEsol's_change_eV": {"initial_state": -0.06, "final_state": -0.38}, "size_check_eV": 0.02}, {"atom": "O111", "which": "4.9 Å from the defect's centre", "place": "2.4 Å into the orthorhombic Hf₀.₅Zr₀.₅O₂ from interface 2", "bonds_angstrom": {"Hf8": 2.135, "Zr1": 2.202, "Hf17": 2.22, "Zr12": 2.263}, "iao_charge": -0.82, "O 1s shift, eV": {"HSE06": 0.27, "r²SCAN": 0.25, "PBEsol": 0.25}, "parts_of_PBEsol's_shift_eV": {"initial_state": 0.19, "final_state": 0.06}, "change_eV": {"HSE06": -0.02, "r²SCAN": -0.02, "PBEsol": -0.02}, "parts_of_PBEsol's_change_eV": {"initial_state": 0.0, "final_state": -0.02}, "size_check_eV": 0.02}], "near_atoms_angstrom": {"Si184": [-0.72, 0.28, -1.06], "Si174": [-0.22, 0.5, 1.29], "O221": [0.16, -0.67, -2.03], "O223": [1.19, 0.38, 2.12], "O140": [-0.66, 1.84, -1.49], "O133": [-2.23, -0.31, -1.16], "O261": [-1.37, -0.35, 2.12], "O227": [-0.65, 1.99, 1.82], "Si173": [0.49, -1.3, -3.49], "Si157": [-1.4, 3.17, -2.04], "Si161": [-3.28, -1.2, -2.0], "Zr2": [-1.32, -2.02, 3.29], "Zr1": [1.01, 2.7, 2.95], "Hf6": [2.33, -0.8, 3.42], "Hf8": [-2.16, 1.37, 3.37], "O200": [3.82, -0.2, 1.96], "O124": [0.63, -2.01, 3.77], "O111": [-0.4, 1.92, 4.45]}, "PBEsol's initial-state changes of the near atoms' lines, with no hole, eV": {"Si184 2p": 0.05, "Si174 2p": -0.06, "O221 1s": 0.26, "O223 1s": -0.05, "O140 1s": 0.15, "O133 1s": 0.05, "O261 1s": 0.0, "O227 1s": -0.01, "Si173 2p": 0.24, "Si157 2p": 0.11, "Si161 2p": 0.05, "Zr2 3d": -0.03, "Zr1 3d": 0.07, "Hf6 4f": 0.1, "Hf8 4f": 0.03, "O200 1s": -0.04, "O124 1s": 0.0}}], "agreement_of_the_functionals_on_the_changes": {"margin": 0.1, "all methods": {"on_each_atom's_sign": {"agree": 4, "disagree": 0, "too_close_to_tell": 2}, "on_each_pair's_order": {"agree": 13, "disagree": 0, "too_close_to_tell": 2}}, "r²SCAN against HSE06": {"on_each_atom's_sign": {"agree": 4, "disagree": 0, "too_close_to_tell": 2}, "on_each_pair's_order": {"agree": 13, "disagree": 0, "too_close_to_tell": 2}, "mean_difference": -0.045, "mean_absolute_difference_as_percent_of_the_mean_size": 6.1, "mean_absolute_difference_in_changes_between_atoms_as_percent_of_their_mean_size": 4.8}, "PBEsol against HSE06": {"on_each_atom's_sign": {"agree": 3, "disagree": 0, "too_close_to_tell": 2}, "on_each_pair's_order": {"agree": 8, "disagree": 0, "too_close_to_tell": 2}, "mean_difference": -0.018, "mean_absolute_difference_as_percent_of_the_mean_size": 11.0, "mean_absolute_difference_in_changes_between_atoms_as_percent_of_their_mean_size": 10.8}}, "median minutes for one hole on 32 CPUs, with each functional starting from the last one's orbitals": {"PBEsol": 7.3, "r²SCAN": 7.0, "HSE06": 41.9}, "run_times": ["single points of the ground state in VASP, in PBEsol, then r²SCAN, then HSE06, 3 runs (260 to 261 atoms): 5,426 to 6,824 s each on 32 vCPUs (AMD EPYC, Intel Xeon).", "single points with a core hole in VASP, in PBEsol, then r²SCAN, then HSE06, 18 runs (260 to 261 atoms): 2,404 to 6,729 s each on 32 vCPUs (AMD EPYC, Intel Xeon).", "single points with a core hole in VASP, in PBEsol, then r²SCAN (260 atoms): 2,270 s on 32 vCPUs (AMD EPYC).", "single points with a core hole and no empty bands in VASP, from PBEsol's ground state, in PBEsol, then r²SCAN (260 atoms): 931 s on 32 vCPUs (AMD EPYC)."]}